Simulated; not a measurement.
{"formula": "K2C6O4Br2·2H2O", "space_group": "P2_1/c", "property": "spin–orbit splittings at the band edges", "method": {"name": "r²SCAN with spin–orbit coupling", "program": "dft", "known_error": "In our tests on 11 semiconductors with no atom heavier than tellurium, r²SCAN's split-off energies were typically 5% under the measured ones (in Carrier and Wei, arXiv:cond-mat/0403409), while its gaps are usually too narrow, and its spin splittings have had only one test against measurement (Sakano et al., arXiv:1205.3005)."}, "notes": ["The bands, and so the gap, were made self-consistent with spin–orbit coupling, with no atom moved.", "The crystal has an inversion, which with time reversal keeps every level twofold, so no band's spins are split.", "Coordinates of k are in the reciprocal axes of the conventional cell.", "The remaining notes are on the crystal's structure and ground state.", "The gap in r²SCAN+rVV10 is typically 20 to 30% too narrow, by our tests."], "caution": "The crystal's structure or ground state is in some doubt; see the notes after the results.", "structure": {"cell": {"a": 3.736, "b": 9.325, "c": 14.995, "beta": 99.22}, "sites": [["K", "4e", 0.1256, 0.1682, 0.2947], ["H", "4e", 0.4891, 0.0642, 0.7529], ["H", "4e", 0.3929, 0.1274, 0.6565], ["C", "4e", 0.3722, 0.6442, 0.4965], ["C", "4e", 0.3751, 0.568, 0.5766], ["C", "4e", 0.4888, 0.5884, 0.419], ["O", "4e", 0.2762, 0.6183, 0.6465], ["O", "4e", 0.3376, 0.048, 0.6938], ["O", "4e", 0.4903, 0.6546, 0.3469], ["Br", "4e", 0.2241, 0.6613, 0.9945]], "relaxed_in": "r²SCAN+rVV10", "starting_structure": "a measured one from the Crystallography Open Database"}, "values": {"r²SCAN_gap_without_the_coupling_eV": 1.53, "r²SCAN_gap_with_the_coupling_eV": 1.53, "valence_top_at": "near k = (0.14, 0.46, −0.18)", "conduction_bottom_at": "Γ", "valence_spin_splitting_meV": 0, "valence_spin_splitting_coefficient_α_eV_Å": 0, "conduction_spin_splitting_meV": 0, "conduction_spin_splitting_coefficient_α_eV_Å": 0}, "ground_state": {"method": "r²SCAN+rVV10", "program": "dft", "energy_above_hull_meV_per_atom": 252, "magnetic_order": "none"}, "notes_on_the_results": {"notes": ["Without the coupling, neither edge is a threefold level that lies clear of the other bands, so no split-off energy is given.", "The remaining notes are on the crystal's structure and ground state.", "Its volume ends 5% smaller than in the measured structure from which it began."]}, "run_times": {"this_property": ["r²SCAN single point (40 atoms, 20 k-points): 17 s on 4 vCPUs (AMD EPYC).", "r²SCAN single point (40 atoms, 72 k-points): 14 s on 16 vCPUs (AMD EPYC).", "r²SCAN single point with band energies, 3 runs (40 atoms, 20 k-points): from 11 s (bands at 15 k-points) to 15 s (bands at 31 k-points) on 16 vCPUs (AMD EPYC), summing to 39 s.", "r²SCAN+SOC single point with band energies (40 atoms, 20 k-points, with a search for the band edges over many further k-points): 23 s on 16 vCPUs (AMD EPYC).", "Together these used 21 vCPU-minutes."]}}